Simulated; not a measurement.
{"formula": "CdGaSbTe", "space_group": "R3m", "property": "refractive index and optical absorption", "method": {"name": "r²SCAN with spin–orbit coupling, by independent particles, with the shift that would give HSE06's gap without the coupling, and without excitons, local fields or phonons", "program": "dft"}, "notes": ["Optical spectrum by independent particles, in the DFT code with r²SCAN and spin–orbit coupling, on the structure that r²SCAN+rVV10 relaxed, without excitons, local fields or phonons. Each transition is smeared by 0.1 eV, which limits how well an onset is placed.", "The remaining notes are on the crystal's structure and ground state.", "The ground state's two gaps alone don't show whether spin–orbit coupling has inverted the bands.", "Without spin–orbit coupling, a narrow gap in r²SCAN+rVV10 of a compound of Sb, Te, Hg or Tl can be too wide as well as too narrow.", "With spin–orbit coupling a gap in r²SCAN+rVV10 is usually too narrow, unless the bands are inverted, so it needn't be nearer the real one than the gap without."], "caution": "Some of these results are doubtful; see the notes after them.", "values": {"refractive_index_at_589_nm": null, "onset_of_direct_absorption_at_1_per_μm_eV": null}, "structure": {"cell": {"a": 4.419, "c": 22.229}, "sites": [["Cd", "3a", 0, 0, 0], ["Ga", "3a", 0, 0, 0.4945], ["Sb", "3a", 0, 0, 0.1249], ["Te", "3a", 0, 0, 0.6143]], "relaxed_in": "r²SCAN+rVV10", "starting_structure": "a calculated one, made by putting other elements into a structure from the Materials Project or the Crystallography Open Database and relaxing it with the learned potential PET-OMat"}, "ground_state": {"method": "r²SCAN+rVV10", "program": "dft", "energy_above_hull_meV_per_atom": 42, "magnetic_order": "none"}, "notes_on_the_results": {"notes": ["Since the unshifted direct gap with the coupling is so narrow, none of the figures in these notes is given as a value.", "Every transition is moved up by 0.35 eV, which without the coupling would make the least direct gap 0.69 eV, as in HSE06. The coupling narrows r²SCAN's least direct gap by 0.24 eV, to 0.10 eV, which the shift makes 0.45 eV. It narrows r²SCAN's band gap by 0.24 eV, and the same change turns the 0.69 eV in HSE06 into 0.45 eV.", "Averaged over polarisations, absorption reaches 1 per μm (10⁴ cm⁻¹) at 0.45 eV, which is at the band gap of 0.45 eV, and 10 per μm at 2.00 eV. At 589 nm (2.10 eV) it is 12 per μm.", "Some polarisation reaches 1 per μm at 0.45 eV, and at 0.55 eV all of them do, a spread of 0.10 eV. By axis, it is first reached at 0.45 eV across c and 0.55 eV along c.", "Up to 7 eV, the mean ε₂ has a peak of 16 at 4.1 eV.", "With the ions held, the mean permittivity is 12.61 in the static limit, for a long-wave index of 3.55 and a birefringence of 0.406. At 589 nm the mean refractive index is 3.89 (3.80 across c and 4.06 along c), with a birefringence of 0.262. That photon's energy lies above the direct gap, so the index there is the real part of a complex one, and can change fast with the wavelength. The mean index doesn't rise from 656 nm to 486, where it is 3.67 and 3.66, so it has no Abbe number.", "Sunlight (AM1.5G) offers 66.8 mA/cm² above the band gap of 0.45 eV, of which a film 500 nm thick on a mirror, with no reflection at its front, absorbs 63.7. With only the radiative loss of a perfect absorber with that gap, the film's efficiency would be 11.4%.", "Without the coupling, by the same functional and shift, absorption would reach 1 per μm at 0.69 eV, which is at its band gap of 0.69 eV; the spread between polarisations would be 0.35 eV; at 589 nm the absorption would be 10 per μm and the index 3.83; the film's efficiency would be 21.5%.", "The shift exceeds the unshifted direct gap with the coupling, so the strength of the absorption near the edge is uncertain. The coupling could be strong enough here to have inverted the bands, which this crystal's symmetry wouldn't show. If it has, this isn't an ordinary insulator's spectrum. With the coupling the unshifted direct gap is under 0.15 eV. In this sum one k-point at so narrow a gap stands for its whole cell of the mesh, or is missed, so the absorption near the edge and the permittivity can be out several times over."], "on_the_method": {"known_error": "Our tests don't cover a spectrum that fails its checks."}}, "run_times": {"this_property": ["r²SCAN single point, 2 runs (4 atoms): 5 s (75 k-points) and 5 s (338 k-points) on 4 vCPUs (AMD EPYC).", "r²SCAN single point with band energies, 3 runs (4 atoms, 196 k-points): from 6 s (bands at 3 k-points) to 14 s (bands at 98 k-points) on 4 vCPUs (AMD EPYC), summing to 26 s.", "HSE06 single point (4 atoms, 108 k-points): 12 s on 16 vCPUs (AMD EPYC).", "r²SCAN+SOC single point with band energies (4 atoms, 108 k-points, with a search for the band edges over many further k-points): 20 s on 16 vCPUs (AMD EPYC).", "r²SCAN+SOC ground state and band symmetries (4 atoms, 6×6×6 k-mesh): 19 s on 16 vCPUs (AMD EPYC).", "r²SCAN+SOC single point with independent-particle optics (4 atoms, 256 k-points, 16,384-point k-mesh for the optics, 46 empty bands): 21 min on 16 vCPUs (AMD EPYC).", "r²SCAN single point with independent-particle optics (4 atoms, 256 k-points, 16,384-point k-mesh for the optics, 23 empty bands): 1.8 min on 16 vCPUs (AMD EPYC).", "r²SCAN single point with independent-particle optics (4 atoms, 256 k-points, 23 empty bands): 11 min on 4 vCPUs (AMD EPYC).", "Together these used 7.1 vCPU-hours."]}}